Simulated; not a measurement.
{"formula": "RbPb2PuBr8", "space_group": "P2/m", "property": "orbital make-up of the electronic states", "method": {"name": "r²SCAN+U (U = 1 eV on Pu), with Löwdin's projections of the states", "program": "dft", "known_error": "We haven't tested it with a U on an f shell, and without a U another choice of orbitals often changes a share by 10 to 60% of itself, and typically moves a centre by 0.1 eV, or by 0.3 for an early metal's d and 0.7 for a metal's p."}, "notes": ["The DFT code projects the states on free atoms' orbitals, made orthogonal by Löwdin's method, and our own script averages over energy, so counts and shares are approximate.", "A shell's centre is the mean energy of the middle 80% of its filled states, over all its element's atoms, and its marks are the means around their 10% and 90% points. Its count includes its share of the bonds, so a formally empty shell has one too.", "Energies are from the valence-band top, and states are counted down to −12 eV, or −17 for Rb 4p, Pb 6s, Pb 6p, Pu 6d and Br 4p. A shell may have gaps between its marks, so its centre is a mean and needn't be a level. Weight in a distant band can pull a mark far out, and the centre too.", "The U lowers the filled states of the shell that it acts on and raises the empty ones, so these figures depend on its size.", "In reality the 5f states of Pu are much changed by spin–orbit coupling and by correlation, which are left out, so their figures are only a rough guide.", "The shares of the highest filled and the lowest empty state are means over any states that are degenerate with them. Those within 0.3 eV can differ, since a flatter band nearby can outweigh that state.", "The rest of the states lies in shells that aren't named, such as most elements' outer s, or in no orbital, as between the atoms. Most metals' empty p shells aren't projected on, so their neighbours' counts and shares take in part of that weight.", "The d shell of Pu is wide enough to take in part of the neighbours' states, so its weight in the filled states can be too high.", "These states are calculated without spin–orbit coupling, which would split Br 4p, Pb 6p and Rb 4p.", "The remaining notes are on the crystal's structure and ground state.", "Without spin–orbit coupling, the gap in r²SCAN+U of a compound of Pb, Bi or Po can be far wider than the real one, as it is in PbTe and Bi₂Te₃.", "With spin–orbit coupling a gap in r²SCAN+U is usually too narrow, so it needn't be nearer the real one than the gap without.", "r²SCAN+U can choose the wrong magnetic order, or give one to a crystal that really has none."], "caution": "The crystal's structure or ground state is in some doubt; see the notes after the results.", "structure": {"cell": {"a": 6.951, "b": 9.299, "c": 7.207, "beta": 90.96}, "sites": [["Rb", "1a", 0, 0, 0], ["Pb", "2l", 0.5, 0.2484, 0.5], ["Pu", "1b", 0, 0.5, 0], ["Br", "2m", 0.265, 0, 0.6189], ["Br", "2n", 0.2408, 0.5, 0.668], ["Br", "4o", 0.2528, 0.2833, 0.1504]], "relaxed_in": "r²SCAN+U (U = 1 eV on Pu)", "starting_structure": "a calculated one from the Alexandria database"}, "values": {"filled_shells": {"Rb 4p": {"electrons_per_atom": 6.0, "centre_eV": -9.63, "lower_mark_eV": -9.7, "upper_mark_eV": -9.6}, "Pb 6s": {"electrons_per_atom": 2.0, "centre_eV": -6.91, "lower_mark_eV": -7.9, "upper_mark_eV": -1.5}, "Pb 6p": {"electrons_per_atom": 1.3, "centre_eV": null, "lower_mark_eV": null, "upper_mark_eV": -2.0}, "Pu 6d": {"electrons_per_atom": 1.8, "centre_eV": null, "lower_mark_eV": null, "upper_mark_eV": -1.6}, "Pu 5f": {"electrons_per_atom": 5.2, "centre_eV": -0.67, "lower_mark_eV": -1.9, "upper_mark_eV": 0.0}, "Br 4p": {"electrons_per_atom": 5.4, "centre_eV": -1.86, "lower_mark_eV": -3.0, "upper_mark_eV": -1.0}}, "shares_within_0.3_eV_of_the_valence_band_top_percent": {"Pu 5f": 88, "Br 4p": 11, "the rest": 1}, "shares_within_0.3_eV_of_the_conduction_band_bottom_percent": {"Pu 5f": 91, "Br 4p": 6, "Pb 6p": 1, "the rest": 1}, "shares_of_the_highest_filled_state_percent": {"Pu 5f": 89, "Br 4p": 10, "the rest": 1}, "shares_of_the_lowest_empty_state_percent": {"Pu 5f": 92, "Pb 6p": 3, "Br 4p": 3, "the rest": 2}, "other_spins_edge_below_the_valence_band_top_eV": 0.52, "other_spins_edge_above_the_conduction_band_bottom_eV": 1.05, "top_and_bottom_have_opposite_spins": false}, "ground_state": {"method": "r²SCAN+U", "program": "dft", "energy_above_hull_meV_per_atom": 46, "magnetic_order": "ferromagnetic", "kind_of_order_is_decided_in_this_method": false}, "notes_on_the_results": {"notes": ["Part of Pb 6p lies far down, among the s bands, which pull its lower mark down to −13.7 eV, and can pull its centre too, which comes out at −3.83 eV, so neither is given as a value.", "Part of Pu 6d lies far down, among the s bands, which pull its lower mark down to −14.2 eV, and can pull its centre too, which comes out at −4.55 eV, so neither is given as a value.", "The highest energy at which Rb 4p holds most of the states is −9.60 eV, and the next band begins 1.95 eV above that.", "The remaining notes are on the crystal's structure and ground state.", "The ground state's moments on plutonium are the spins alone, without the orbital moments that spin–orbit coupling brings. The real moments on plutonium, and their order, may be quite different, or they may vanish.", "The magnetic order is undecided, since the lowest states are too close to rank with confidence.", "The electrons with a U may settle in several states, and this is the lowest that a search found in this cell."]}, "run_times": {"this_property": ["r²SCAN+U single point with density of states (12 atoms, 48 k-points, 384-point k-mesh for the density of states, spin-polarised): 3.2 min on 16 vCPUs (Intel Xeon)."]}}